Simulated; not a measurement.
{"material": "amorphous In₃₄Zn₃₄Ga₃₂ oxide", "family": "amorphous oxide semiconductors", "design": {"base": "Zn", "second": "Ga", "second_percent": 32, "third": "In", "third_percent": 34, "fourth": null, "fourth_percent": 0}, "nominal_atomic_percent": {"Ga": 13.73, "In": 14.59, "O": 57.08, "Zn": 14.59}, "method": "One cell of this glass, which learned potentials quenched from the melt and DFT then relaxed. One cell's values scatter about the glass's. Springs kept the hot anions from pairing. So fast a quench leaves more disorder than a real glass has, and the composition may really crystallise or unmix. VASP then calculated the cells in r²SCAN+rVV10 at one k-point, without spin. A cell counts as relaxed if no force is over 0.15 eV/Å. A learned potential proposes how the ions follow a strain or a field, and directions in which it slides are pinned. That can leave one cell's modulus a fifth too high. The moduli are Voigt's averages, an upper bound. Neighbours are counted within 1.32 times the cation's usual distance to its three nearest anions, and their means are over the cations. The mean bond length averages each kind of bond's median. The formation energy is from the elements' crystals and molecules, whose runs had their own cutoff and k-meshes, with no correction. The electrons' responses are plain r²SCAN's. The spectrum is of independent electrons on a finer mesh, with the empty bands raised by HSE06's shift. Tauc's line is fitted where α is 30,000 to 200,000 per cm, and no gap is given where it ends well below the cells' lowest transitions. The index is at 633 nm, from ε∞ in a finite field, with that spectrum's dispersion.", "check_against_measurements": {"summary": "Against measurements on dense films and bulk glasses of oxides and oxynitrides, this method's mean error, and its root-mean-square error in a change, were: density 1% low and 5% (45 cases); Young's modulus 18% low and 21% (29 cases); index 1% high and 3% (34 cases); dielectric constant κ 3% low and 37% (76 cases); Tauc gap 13% low and 23% (31 cases, and 1 with no value). Over amorphous materials of all sorts, they were 1% high and 2% for 50 bond lengths, and 1% high and 13% for 53 coordination numbers. No formation energy or thermal conductivity was compared.", "properties": {"density": {"bar": "met", "least_change_taken_as_resolved": "12%"}, "Young's modulus": {"bar": "missed, with an error in a change of 21% (23% among films), against a bar of 11% and 64% for predicting no change", "least_change_taken_as_resolved": "26%"}, "refractive index": {"bar": "missed, with an error in a change of 4.1% among films, against a bar of 3.5% and 19% for predicting no change", "least_change_taken_as_resolved": "7%"}, "dielectric constant κ": {"bar": "missed, with an error in a change of 37% (45% among films), against a bar of 15% and 90% for predicting no change", "least_change_taken_as_resolved": "57%"}, "mean bond length": {"bar": "missed, with an error in a change of 2.7% among films, against a bar of 2% and 22% for predicting no change", "least_change_taken_as_resolved": "4%"}, "mean coordination number": {"bar": "missed, with an error in a change of 13% (15% among films), against a bar of 10% and 69% for predicting no change", "least_change_taken_as_resolved": "17%"}}}, "atoms_in_the_cell": {"Ga": 13, "In": 15, "O": 57, "Zn": 15}, "density_g_per_cm3": 5.999, "youngs_modulus_gpa": 87.873, "mean_coordination": 4.814, "mean_bond_length_angstrom": 2.027, "formation_energy_ev_per_atom": -1.767, "bulk_modulus_gpa": 89.565, "shear_modulus_gpa": 32.875, "failures": [], "structure_from_the_learned_potential": {"cubic_cell_side_angstrom": 10.819, "positions_angstrom": {"Ga": [[5.045, 9.404, 6.616], [0.007, 3.682, 5.166], [0.175, 6.922, 5.086], [7.533, 2.985, 5.396], [4.503, 0.873, 1.81], [4.093, 4.406, 9.448], [10.347, 3.171, 1.97], [1.943, 9.817, 1.601], [1.374, 5.138, 10.413], [8.867, 5.503, 3.513], [5.084, 4.861, 6.892], [0.556, 9.737, 4.341], [9.309, 5.968, 9.671]], "In": [[6.498, 7.048, 8.921], [3.368, 7.652, 4.081], [6.486, 9.86, 0.354], [7.998, 8.358, 3.302], [3.89, 7.498, 0.86], [10.666, 7.35, 1.848], [9.236, 1.059, 10.515], [2.738, 7.368, 8.29], [4.008, 1.935, 7.092], [7.106, 0.567, 8.12], [1.745, 2.017, 10.374], [4.073, 4.177, 1.739], [5.75, 5.47, 4.041], [1.001, 0.589, 7.272], [3.572, 10.222, 9.635]], "O": [[4.422, 5.981, 8.472], [2.636, 8.335, 10.153], [3.149, 3.795, 3.504], [5.271, 3.321, 8.259], [0.183, 9.163, 0.987], [3.599, 9.128, 7.734], [8.519, 6.796, 1.955], [6.177, 4.216, 2.416], [1.302, 5.98, 8.611], [6.38, 8.378, 7.294], [8.591, 10.253, 7.272], [0.699, 3.567, 0.609], [2.346, 3.757, 9.364], [0.515, 9.518, 8.232], [9.343, 1.671, 1.583], [6.833, 5.46, 7.464], [7.522, 6.491, 4.377], [6.706, 9.585, 2.337], [5.618, 8.01, 10.558], [7.606, 9.688, 4.867], [0.39, 2.854, 3.584], [1.783, 0.03, 0.038], [4.707, 0.96, 3.606], [4.005, 10.034, 1.103], [8.196, 2.087, 6.846], [7.681, 1.635, 4.167], [7.549, 5.418, 10.199], [3.354, 3.938, 6.705], [8.211, 10.197, 9.988], [4.534, 6.53, 2.651], [10.718, 1.565, 9.148], [5.489, 0.426, 6.743], [8.639, 7.49, 8.924], [5.946, 3.884, 5.444], [4.257, 6.141, 5.434], [3.065, 5.553, 0.341], [9.384, 4.658, 8.336], [5.51, 0.253, 9.629], [9.549, 7.226, 6.156], [4.459, 9.215, 4.872], [6.245, 1.283, 1.252], [8.781, 4.112, 2.28], [0.437, 2.83, 6.755], [10.708, 0.113, 5.511], [10.682, 6.136, 0.077], [10.128, 8.608, 3.601], [5.128, 3.813, 10.806], [2.557, 1.076, 5.856], [7.703, 2.195, 9.5], [0.993, 5.252, 5.671], [2.292, 8.052, 2.243], [1.533, 8.202, 5.081], [10.674, 5.971, 3.473], [1.78, 10.721, 3.247], [3.162, 2.11, 1.379], [2.744, 1.092, 8.608], [9.006, 4.271, 5.146]], "Zn": [[7.499, 2.384, 2.356], [7.272, 3.994, 8.799], [2.185, 2.122, 3.252], [6.348, 0.006, 3.906], [2.816, 4.765, 5.034], [0.776, 9.254, 10.04], [8.8, 0.384, 5.494], [7.339, 5.233, 1.224], [9.442, 9.185, 8.611], [5.892, 2.124, 10.346], [8.09, 8.517, 6.37], [9.688, 2.774, 7.962], [3.388, 10.803, 4.59], [1.536, 4.343, 7.53], [8.653, 5.654, 6.737]]}}, "structure_relaxed_by_dft": {"cubic_cell_side_angstrom": 10.777, "positions_angstrom": {"Ga": [[5.036, 9.369, 6.565], [0.001, 3.655, 5.156], [0.176, 6.906, 5.061], [7.482, 2.98, 5.385], [4.48, 0.863, 1.801], [4.078, 4.432, 9.432], [10.312, 3.123, 1.97], [1.933, 9.787, 1.589], [1.364, 5.118, 10.372], [8.838, 5.481, 3.481], [5.051, 4.87, 6.878], [0.565, 9.71, 4.338], [9.277, 5.944, 9.643]], "In": [[6.464, 7.014, 8.892], [3.346, 7.621, 4.05], [6.471, 9.823, 0.352], [7.968, 8.331, 3.282], [3.861, 7.481, 0.843], [10.661, 7.343, 1.845], [9.229, 0.992, 10.504], [2.626, 7.388, 8.178], [4.011, 1.949, 7.036], [7.093, 0.546, 8.1], [1.75, 2.009, 10.32], [4.06, 4.151, 1.742], [5.725, 5.475, 4.038], [1.012, 0.598, 7.238], [3.561, 10.17, 9.559]], "O": [[4.375, 6.002, 8.431], [2.617, 8.293, 10.083], [3.128, 3.791, 3.5], [5.263, 3.301, 8.25], [0.13, 9.184, 0.985], [3.557, 9.117, 7.647], [8.492, 6.776, 1.939], [6.153, 4.198, 2.436], [1.257, 5.959, 8.573], [6.357, 8.354, 7.278], [8.586, 10.214, 7.24], [0.663, 3.537, 0.574], [2.343, 3.747, 9.325], [0.589, 9.418, 8.16], [9.312, 1.603, 1.615], [6.81, 5.444, 7.432], [7.502, 6.479, 4.378], [6.662, 9.547, 2.333], [5.581, 7.998, 10.501], [7.572, 9.651, 4.848], [0.399, 2.813, 3.584], [1.797, 0.028, 0.01], [4.674, 1.001, 3.601], [3.968, 9.955, 1.136], [8.132, 2.091, 6.849], [7.649, 1.622, 4.157], [7.508, 5.396, 10.155], [3.333, 3.935, 6.695], [8.186, 10.116, 9.938], [4.521, 6.528, 2.635], [10.69, 1.502, 9.112], [5.48, 0.434, 6.699], [8.6, 7.454, 8.875], [5.887, 3.867, 5.426], [4.226, 6.146, 5.426], [3.054, 5.53, 0.347], [9.36, 4.623, 8.315], [5.485, 0.248, 9.588], [9.53, 7.207, 6.163], [4.481, 9.172, 4.805], [6.223, 1.272, 1.234], [8.744, 4.077, 2.254], [0.424, 2.796, 6.746], [10.669, 0.128, 5.504], [10.646, 6.131, 0.097], [10.099, 8.562, 3.613], [5.14, 3.836, 0.001], [2.54, 1.133, 5.776], [7.706, 2.166, 9.496], [0.981, 5.231, 5.665], [2.216, 7.987, 2.226], [1.557, 8.179, 5.092], [10.655, 5.937, 3.45], [1.79, 10.687, 3.24], [3.15, 2.111, 1.356], [2.75, 1.097, 8.544], [8.959, 4.253, 5.122]], "Zn": [[7.465, 2.378, 2.345], [7.256, 3.955, 8.756], [2.209, 2.079, 3.323], [6.31, 0.017, 3.897], [2.794, 4.757, 5.027], [0.761, 9.228, 10.002], [8.763, 0.39, 5.464], [7.294, 5.206, 1.218], [9.455, 9.107, 8.533], [5.859, 2.135, 10.288], [8.057, 8.472, 6.336], [9.639, 2.735, 7.972], [3.393, 10.743, 4.591], [1.508, 4.316, 7.514], [8.629, 5.622, 6.706]]}}, "run_times": ["melt and quench on the learned potential PET-MAD-S 1.6 (with VASP's single points, to correct its pressure), 6 runs (98 to 100 atoms): 2,484 to 4,777 s each on 16 vCPUs (AMD EPYC, Intel Xeon).", "r²SCAN+rVV10 relaxation in VASP, 6 runs (98 to 100 atoms): 2,584 to 5,262 s each on 16 vCPUs (AMD EPYC, Intel Xeon).", "r²SCAN response to a field in VASP, 4 runs (98 to 100 atoms): 1,573 to 4,737 s each on 16 vCPUs (AMD EPYC, Intel Xeon).", "r²SCAN+rVV10 force constants in VASP, 4 runs (98 to 100 atoms): 1,602 to 2,501 s each on 16 vCPUs (AMD EPYC).", "r²SCAN+rVV10 elastic constants in VASP, 6 runs (98 to 100 atoms): 2,611 to 3,355 s each on 16 vCPUs (AMD EPYC, Intel Xeon).", "HSE06 levels in VASP, 4 runs (98 to 100 atoms): 268 to 444 s each on 16 vCPUs (AMD EPYC, Intel Xeon).", "r²SCAN optical spectrum in VASP, 4 runs (98 to 100 atoms): 1,694 to 3,349 s each on 16 vCPUs (AMD EPYC, Intel Xeon)."]}